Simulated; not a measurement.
{"formula": "NaSb3O4Br2", "space_group": "Amm2", "property": "spin–orbit splittings at the band edges", "method": {"name": "r²SCAN with spin–orbit coupling", "program": "dft", "known_error": "In our tests on 11 semiconductors with no atom heavier than tellurium, r²SCAN's split-off energies were typically 5% under the measured ones (in Carrier and Wei, arXiv:cond-mat/0403409), while its gaps are usually too narrow, and its spin splittings have had only one test against measurement (Sakano et al., arXiv:1205.3005)."}, "notes": ["The bands, and so the gap, were made self-consistent with spin–orbit coupling, with no atom moved.", "Coordinates of k are in the reciprocal axes of the conventional cell.", "The remaining notes are on the crystal's structure and ground state.", "The gap in r²SCAN is typically 20 to 30% too narrow, by our tests."], "values": {"r²SCAN_gap_without_the_coupling_eV": 1.97, "r²SCAN_gap_with_the_coupling_eV": 1.88, "valence_top_at": "near k = (0.5, 0.4, 0.98)", "conduction_bottom_at": "near k = (0.04, 0, 1)", "valence_spin_splitting_meV": 13, "conduction_spin_splitting_meV": 72, "conduction_spin_splitting_coefficient_α_eV_Å": 0.75}, "structure": {"cell": {"a": 5.384, "b": 5.396, "c": 12.501}, "sites": [["Na", "2a", 0, 0, 0], ["Sb", "2a", 0, 0, 0.3036], ["Sb", "2b", 0.5, 0, 0.4723], ["Sb", "2b", 0.5, 0, 0.8029], ["O", "8f", 0.2599, 0.2391, 0.3843], ["Br", "2a", 0, 0, 0.6381], ["Br", "2b", 0.5, 0, 0.1273]], "relaxed_in": "r²SCAN", "starting_structure": "a calculated one, made by putting other elements into a structure from the Materials Project or the Crystallography Open Database and relaxing it with the learned potential PET-OMat"}, "ground_state": {"method": "r²SCAN", "program": "dft", "energy_above_hull_meV_per_atom": 30, "magnetic_order": "none"}, "notes_on_the_results": {"notes": ["Without the coupling, neither edge is a threefold level that lies clear of the other bands, so no split-off energy is given.", "Spins at the valence edge: the band's two branches lie 13 meV apart, with their spins along [1 0 0]. The edge is a valley away from the k-points at which time reversal makes them meet, so it has no linear coefficient.", "Spins at the conduction edge: the band's two branches lie 72 meV apart. The edge lies 0.049 Å⁻¹ from the zone-boundary point k = (0, 0, 1), where time reversal makes them meet, and 19 meV lower than the band there. Near that point they part by 2αk, with a linear coefficient α of 0.75 eV Å along [1 0 0], 0.59 along [0 1 0], and next to nothing at right angles to both. The spins circle round the point at right angles to k, in Rashba's pattern. Their component along any one axis makes up at most 63% of their squared length, with each direction of k weighted by its splitting squared. Rashba's pattern makes up 98% of the spins' squared length, with the same weights."]}, "run_times": {"this_property": ["r²SCAN+SOC single point with band energies (10 atoms, 75 k-points, with a search for the band edges over many further k-points): 39 s on 16 vCPUs (Intel Xeon)."]}}